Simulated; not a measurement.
{"formula": "AgGaAl4S8", "space_group": "P-42m", "property": "electronic permittivity and Born charges", "method": {"name": "HSE06 perturbation theory, with the ions held, on the structure from r²SCAN", "program": "dft", "known_error": "In our tests of HSE06 on 19 crystals without moments, the electronic permittivity was typically 2% from the measured one, and at worst 35% too low."}, "notes": ["The indices and the reflectance, at normal incidence, hold well below the gap and above the vibrations, and the polarisability is by Clausius and Mossotti's relation. A single permittivity is a mean over directions, and the single index and the reflectance follow from the mean electronic permittivity. The principal indices are listed lowest first, and the birefringence is their spread.", "Tensors have x along a and y in the plane of a and b, and a Born tensor is that of the atom at its site's listed position, with a row for each direction of the field. An element's sites are numbered in the structure's order.", "The structure's stability wasn't tested in HSE06.", "The remaining notes are on the crystal's structure and ground state.", "r²SCAN puts Cu's and Ag's filled d levels too high, so such a compound's gap is typically 0.6 to 1.1 eV too narrow, and can close."], "values": {"electronic_permittivity": 4.71, "refractive_index": 2.17, "principal_refractive_indices": [2.163, 2.163, 2.184], "birefringence": 0.021, "reflectance_below_the_gap": 0.136, "electronic_polarisability_Å3_per_formula_unit": 40.1, "electronic_permittivity_tensor": [[4.68, 0, 0], [0, 4.68, 0], [0, 0, 4.77]], "born_charges_e": [{"site": "Ag", "mean": 1.02, "tensor": [[0.81, 0, 0], [0, 0.81, 0], [0, 0, 1.45]]}, {"site": "Ga", "mean": 2.57, "tensor": [[2.39, 0, 0], [0, 2.39, 0], [0, 0, 2.92]]}, {"site": "Al", "mean": 2.54, "tensor": [[2.85, -0.36, 0], [0.5, 2.68, 0], [0, 0, 2.08]]}, {"site": "S1", "mean": -1.78, "tensor": [[-1.8, 0.39, -0.41], [0.39, -1.8, -0.41], [-0.26, -0.26, -1.73]]}, {"site": "S2", "mean": -1.66, "tensor": [[-1.76, 0.63, 0.22], [0.63, -1.76, 0.22], [0, 0, -1.45]]}]}, "structure": {"cell": {"a": 5.198, "c": 11.248}, "sites": [["Ag", "1a", 0, 0, 0], ["Ga", "1b", 0.5, 0.5, 0.5], ["Al", "4m", 0, 0.5, 0.2605], ["S", "4n", 0.2408, 0.2408, 0.387], ["S", "4n", 0.2596, 0.2596, 0.8502]], "relaxed_in": "r²SCAN", "starting_structure": "a calculated one, made by putting other elements into a structure from the Materials Project or the Crystallography Open Database and relaxing it with the learned potential PET-OMat"}, "ground_state": {"method": "r²SCAN", "program": "dft", "energy_above_hull_meV_per_atom": 16, "magnetic_order": "none"}, "notes_on_the_results": {"notes": ["The field's k-mesh was a little too coarse. So the response is corrected by two thirds of the change that r²SCAN shows from that mesh to a converged one, since HSE06's electronic permittivity changed by about that share in our tests. Uncorrected, its mean is 4.61."]}, "run_times": {"this_property": ["HSE06 single point (14 atoms, 16 k-points): 19 s on 16 vCPUs (AMD EPYC).", "HSE06 DFPT permittivity and Born charges with their ground state (14 atoms, 16 k-points): 6.6 min on 16 vCPUs (Intel Xeon).", "r²SCAN DFPT permittivity and Born charges with their ground state (14 atoms, 16 k-points): 1.9 min on 4 vCPUs (Intel Xeon).", "r²SCAN DFPT permittivity and Born charges with their ground state (14 atoms, 64 k-points, 64-point k-mesh for the field's response in a reduced basis): 3.0 min on 16 vCPUs (AMD EPYC).", "Together these used 2.8 vCPU-hours."]}}